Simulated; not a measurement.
{"subject": "A step of wet etching: the Si–O bond of Si(CH₃)₂(OH)–OSi(OH)₃, attacked in water by F⁻ with NH₄⁺, with 3 further water molecules", "context": "The cluster is a free molecule that stands for one site of a low-k organosilicate, with no lattice to hold it. The etchant is met in ammonium fluoride. Clusters and etchants are crossed systematically, so this needn't be a workable etch, and one step's rate isn't a film's etch rate.", "cluster_smiles": "C[Si:1](C)(O)[O:2][Si](O)(O)O", "etchant_smiles": "[F-:3].[NH4+]", "numbered_atoms": "1 is the centre, 2 leaves it, and 3 or an atom like it attacks. Protons on N, O, S and halogens are free to move, so the names are of the starting forms.", "total_charge": 0, "method": {"search": "A learned potential (OrbMol-v2), with a correction for the solvent that we fitted to DFT, searched at random for the complexes, intermediates and saddles, with protons passing directly or by way of the other molecules. It kept only paths on which the named etchant breaks the named bond, though a water may bind the centre too, and which leave the cluster's other bonds whole. So an attack by another of the molecules, on another bond or on a capping group may be faster. Most of that search ran on a quicker network that we taught to copy the potential, which then refined the lowest. All structures are closed shells, so no path by way of radicals, or of the solid's own electrons and holes, was searched.", "structures_and_vibrations": "B3LYP-D4 in PySCF, in a C-PCM continuum of water with SMD's radii (but at least 2 Å for metals), then converged the lowest candidates, followed each saddle downhill to both its ends by relaxations in short steps, and gave the vibrations, by differences of its forces. Its basis is def2-SVP on H to F, and def2-TZVP on heavier atoms without the main groups' f functions, with diffuse functions on N, chalcogens and halogens. Every structure, vibration and energy here is from DFT or beyond. ", "energies": "Final energies are single points by PySCF, in the def2-TZVPD basis with density fitting, in SMD's continuum of water at 25 °C, with SMD18's radii for Br and I and at least 2 Å for each metal. Elements past Kr have def2's scalar-relativistic core potentials, and there is no other relativity, no spin–orbit coupling and no counterpoise correction. The second continuum is C-PCM, with 1.2 times the van der Waals radii (1.32 Å for H, and at least 2.4 Å for metals) and no surface tensions. The values in a vacuum are on the same structures. There most ions with two or more negative charges don't bind their last electrons, which only the basis holds in. CCSD(T) is a composite estimate of its basis limit in a vacuum, with ωB97M-V's solvation energy added: Hartree–Fock in quadruple zeta, MP2's correlation extrapolated from triple and quadruple zeta (both by PySCF), and Psi4's DLPNO-CCSD(T) less its local MP2 in triple zeta, with its normal cut-offs, but for a tight one on pairs and looser ones on triples. The bases are jun-cc-pV(n+d)Z for H, B to F and Al to Cl, cc-pwCVnZ for the d block, and aug-cc-pwCVnZ less its highest diffuse shell for the heavier p block, with core potentials from Cu on. The d block's outer cores and the heavier p block's d shells are correlated, and other cores are frozen. On 14 small reactions of ours, the local approximation was 0.014 eV (0.6% of their mean size) from canonical CCSD(T) on average, and at most 0.04 eV (3%), and bound every complex a little too weakly.", "charges_and_bond_orders": "Charges, Wiberg's bond orders (both in intrinsic atomic orbitals) and frontier levels are ωB97M-V's in SMD. Atoms are numbered by their lines in that point's own structure, and angles are in degrees.", "free_energies": "A free energy adds to each method's energy the zero-point and thermal terms of a rigid rotor and harmonic oscillator, with Grimme's free-rotor entropy for soft modes, at 1 mol/L. Each state is the lowest arrangement that was found for it, with no symmetry number or entropy of conformers, so values are for one bond. Changes of conformer and of hydrogen bonds, the moves of protons away from an intermediate's centre or within the reactants' and products' complexes, and a metal's uptake of water are all taken to be fast.", "barriers_and_rates": "The barrier is the largest rise in free energy along the path, from the separate reactants, their complex, or any intermediate that is reached before that rise's top. B3LYP-D4, with estimated thermal terms, judges which minima off the path are so reached. But where such a minimum seemed deep enough to raise the barrier, and its way in lay within about 30 kJ/mol of that top, ωB97M-V at 25 °C settles it for all methods. Every method's barrier is along the path that is lowest by ωB97M-V, which needn't be its own lowest. Rates are Eyring's, with no tunnelling or recrossing. The continuum is that of pure water at 25 °C at every temperature, which is a rough stand-in for a hot or concentrated bath, and its own entropy is counted in the energy. Bringing molecules together costs a gas's entropy here, so a barrier from the separate reactants probably grows too fast with temperature, by roughly 15 kJ/mol in 100 K, and these rates give no reliable activation energy."}, "known_errors": "These calculations missed their check against measurements, in every method. On 31 measured rates of molecules in water, ωB97M-V's barriers are 13 kJ/mol (17%) off on average, which is over a hundredfold in rate. It orders 49 of 53 clearly different pairs of molecules' rates rightly, but its differences are about as far off as the measured ones are large. Against 19 etch rates of Si, Ge and their compounds, each taken as one site's barrier, it's 27 kJ/mol (30%) off, and orders only 16 of 21 clear pairs rightly, so it doesn't predict selectivities. Its 22 activation energies are 30 kJ/mol (51%) too low on average. No molecule tested an oxidation, fluoride's attack on Si, or any bond of Si or Ge but Si–O, and nothing tested HfO₂, ZrO₂, a low-k film or any III–V compound but AlN. For Si–O bonds, ωB97M-V's barriers are 13 kJ/mol (19%) too high on average for four methylsiloxanes with H₃O⁺ and OH⁻, but 30 (30%) too low against six etch rates of silica. In our own tests, three new searches in place of the one, with an earlier and less thorough way of following them up, moved 102 barriers by 4 kJ/mol (6%) on average, 13 of them by over 10, and by at most 26. Converging and vibrating the structures again in a triple-zeta basis on every atom moved 21 smaller cases' barriers by 1.2 kJ/mol (1.4%) on average, and by at most 4. The forces leave out the grid's response. Adding it, on a finer grid, moved 34 structures' free energies by 0.3 kJ/mol on average (0.4% of a typical barrier), and by at most 3.", "separate_reactants": {"about": "The zero of every level is the cluster alone at 1 mol/L, and the etchant together with its waters at 1 mol/L, each in the continuum. That leaves out the coming together of F⁻ and NH₄⁺ from a dilute bath, whose free energy is −6 kJ/mol by ωB97M-V at 1 mol/L, from three waters round each. The etchant's waters are arranged as in a further search, for forms with fewer hydrogen bonds, whose softer vibrations lower the free energy. ", "cluster": {"centre": "Si2", "centre's_charge": 1.74, "centre's_neighbours": [{"atoms": "Si2–O5", "group": "O(Si), which leaves", "length_ang": 1.662, "bond_order": 0.69, "charge": -1.02, "hydrogen_bonds_accepted": 0}, {"atoms": "Si2–C1", "group": "CH₃", "length_ang": 1.854, "bond_order": 0.81, "charge": -0.94, "angle_from_the_leaving_atom": 108}, {"atoms": "Si2–C3", "group": "CH₃", "length_ang": 1.847, "bond_order": 0.83, "charge": -0.92, "angle_from_the_leaving_atom": 108}, {"atoms": "Si2–O4", "group": "OH", "length_ang": 1.663, "bond_order": 0.75, "charge": -0.91, "hydrogen_bonds_accepted": 0, "angle_from_the_leaving_atom": 109}], "highest_filled_eV": -10.476, "lowest_empty_eV": 0.601}, "etchant_with_its_waters": {"molecules": "F⁻ + NH₄⁺ + 3 H₂O", "highest_filled_eV": -11.274, "imaginary_modes_counted_as_real_per_cm": ["50i", "33i", "23i", "15i"]}}, "mechanism": "associative: the centre takes a new group, and the bond breaks afterwards", "lowest_path_found": [{"point": "the reactants' complex", "molecules": "Si₂C₂H₁₀O₅ + F⁻ + NH₄⁺ + 3 H₂O", "free_energy_at_25_C_kJ_per_mol": {"ωB97M-V": 16.8, "PBE0-D3(BJ)": 6.8, "r²SCAN-D4": 5.7, "LC-ωPBE-D3(BJ)": 20.6, "ωB97M-V in C-PCM": 6.9}, "energy_without_thermal_terms_by_ωB97M-V_kJ_per_mol": -73.5, "centre": "Si2", "centre's_charge": 1.72, "centre's_neighbours": [{"atoms": "Si2–O5", "group": "O(Si), which leaves", "length_ang": 1.66, "bond_order": 0.7, "charge": -1.02, "hydrogen_bonds_accepted": 0}, {"atoms": "Si2–C1", "group": "CH₃", "length_ang": 1.854, "bond_order": 0.81, "charge": -0.92, "angle_from_the_leaving_atom": 108}, {"atoms": "Si2–C3", "group": "CH₃", "length_ang": 1.851, "bond_order": 0.82, "charge": -0.92, "angle_from_the_leaving_atom": 110}, {"atoms": "Si2–O4", "group": "OH", "length_ang": 1.663, "bond_order": 0.75, "charge": -0.91, "hydrogen_bonds_accepted": 1, "angle_from_the_leaving_atom": 108}]}, {"point": "saddle 1", "what": "Between the two ends of its descents, Si2–F10 forms.", "unstable_mode_per_cm": "148i", "that_mode_mostly_changes": ["Si2–F10"], "free_energy_at_25_C_kJ_per_mol": {"ωB97M-V": 81.1, "PBE0-D3(BJ)": 81.2, "r²SCAN-D4": 75.3, "LC-ωPBE-D3(BJ)": 89.9, "ωB97M-V in C-PCM": 72.4}, "energy_without_thermal_terms_by_ωB97M-V_kJ_per_mol": -11.5, "centre": "Si2", "centre's_charge": 1.7, "centre's_neighbours": [{"atoms": "Si2–O5", "group": "O(Si), which leaves", "length_ang": 1.662, "bond_order": 0.71, "charge": -1.01, "hydrogen_bonds_accepted": 0}, {"atoms": "Si2–C1", "group": "CH₃", "length_ang": 1.866, "bond_order": 0.81, "charge": -0.9, "angle_from_the_leaving_atom": 118}, {"atoms": "Si2–C3", "group": "CH₃", "length_ang": 1.864, "bond_order": 0.82, "charge": -0.9, "angle_from_the_leaving_atom": 117}, {"atoms": "Si2–O4", "group": "OH", "length_ang": 1.758, "bond_order": 0.57, "charge": -0.87, "hydrogen_bonds_accepted": 2, "angle_from_the_leaving_atom": 91}, {"atoms": "Si2–F10", "group": "F", "length_ang": 2.268, "bond_order": 0.19, "charge": -0.72, "hydrogen_bonds_accepted": 1, "angle_from_the_leaving_atom": 83}]}, {"point": "intermediate 1", "what": "an adduct", "molecules": "Si₂C₂H₁₀O₅F⁻ + NH₄⁺ + 3 H₂O", "free_energy_at_25_C_kJ_per_mol": {"ωB97M-V": 61.3, "PBE0-D3(BJ)": 62.1, "r²SCAN-D4": 58.6, "LC-ωPBE-D3(BJ)": 68.8, "ωB97M-V in C-PCM": 54.1}, "energy_without_thermal_terms_by_ωB97M-V_kJ_per_mol": -32.5, "centre": "Si2", "centre's_charge": 1.71, "centre's_neighbours": [{"atoms": "Si2–O5", "group": "O(Si), which leaves", "length_ang": 1.856, "bond_order": 0.46, "charge": -1.03, "hydrogen_bonds_accepted": 1}, {"atoms": "Si2–C1", "group": "CH₃", "length_ang": 1.882, "bond_order": 0.79, "charge": -0.91, "angle_from_the_leaving_atom": 93}, {"atoms": "Si2–C3", "group": "CH₃", "length_ang": 1.878, "bond_order": 0.79, "charge": -0.91, "angle_from_the_leaving_atom": 92}, {"atoms": "Si2–O4", "group": "OH", "length_ang": 1.733, "bond_order": 0.64, "charge": -0.84, "hydrogen_bonds_accepted": 2, "angle_from_the_leaving_atom": 86}, {"atoms": "Si2–F10", "group": "F", "length_ang": 1.792, "bond_order": 0.43, "charge": -0.69, "hydrogen_bonds_accepted": 0, "angle_from_the_leaving_atom": 172}]}, {"point": "saddle 2", "what": "Between the two ends of its descents, Si2–O5 breaks and H30 moves from N11 to O5.", "unstable_mode_per_cm": "108i", "that_mode_mostly_changes": ["Si2–O5"], "free_energy_at_25_C_kJ_per_mol": {"ωB97M-V": 79.0, "PBE0-D3(BJ)": 77.4, "r²SCAN-D4": 71.9, "LC-ωPBE-D3(BJ)": 88.4, "ωB97M-V in C-PCM": 69.6}, "energy_without_thermal_terms_by_ωB97M-V_kJ_per_mol": -4.3, "centre": "Si2", "centre's_charge": 1.74, "centre's_neighbours": [{"atoms": "Si2–O5", "group": "O(Si), which leaves", "length_ang": 2.377, "bond_order": 0.18, "charge": -1.05, "hydrogen_bonds_accepted": 1}, {"atoms": "Si2–C1", "group": "CH₃", "length_ang": 1.865, "bond_order": 0.81, "charge": -0.91, "angle_from_the_leaving_atom": 83}, {"atoms": "Si2–C3", "group": "CH₃", "length_ang": 1.867, "bond_order": 0.81, "charge": -0.91, "angle_from_the_leaving_atom": 81}, {"atoms": "Si2–O4", "group": "OH", "length_ang": 1.673, "bond_order": 0.73, "charge": -0.88, "hydrogen_bonds_accepted": 1, "angle_from_the_leaving_atom": 85}, {"atoms": "Si2–F10", "group": "F", "length_ang": 1.688, "bond_order": 0.53, "charge": -0.64, "hydrogen_bonds_accepted": 0, "angle_from_the_leaving_atom": 178}], "other_changing_bonds": [{"atoms": "O5–H30", "length_ang": 1.433, "bond_order": 0.23}, {"atoms": "N11–H30", "length_ang": 1.125, "bond_order": 0.62}]}, {"point": "the products' complex", "molecules": "SiC₂H₆OF⁻ + SiH₄O₄ + NH₄⁺ + 3 H₂O", "free_energy_at_25_C_kJ_per_mol": {"ωB97M-V": 43.1, "PBE0-D3(BJ)": 32.6, "r²SCAN-D4": 29.4, "LC-ωPBE-D3(BJ)": 50.5, "ωB97M-V in C-PCM": 30.4}, "energy_without_thermal_terms_by_ωB97M-V_kJ_per_mol": -40.5, "centre": "Si2", "centre's_charge": 1.76, "centre's_neighbours": [{"atoms": "Si2–O5", "group": "OH(Si), which leaves", "length_ang": 6.083, "bond_order": 0, "charge": -0.92, "hydrogen_bonds_accepted": 0}, {"atoms": "Si2–C1", "group": "CH₃", "length_ang": 1.86, "bond_order": 0.79, "charge": -0.94}, {"atoms": "Si2–C3", "group": "CH₃", "length_ang": 1.86, "bond_order": 0.79, "charge": -0.94}, {"atoms": "Si2–O4", "group": "O", "length_ang": 1.608, "bond_order": 0.9, "charge": -1.01, "hydrogen_bonds_accepted": 3}, {"atoms": "Si2–F10", "group": "F", "length_ang": 1.657, "bond_order": 0.58, "charge": -0.61, "hydrogen_bonds_accepted": 0}]}], "barrier": {"at_25_C_kJ_per_mol": {"ωB97M-V": 81.1, "PBE0-D3(BJ)": 81.2, "r²SCAN-D4": 75.3, "LC-ωPBE-D3(BJ)": 89.9, "ωB97M-V in C-PCM": 72.4}, "range_over_the_methods_kJ_per_mol": 17.5, "that_range_as_percent_of_ωB97M-V's_barrier": 22, "by_ωB97M-V_it_runs": "from the separate reactants to saddle 1", "its_parts_by_ωB97M-V_kJ_per_mol": {"energy_in_a_vacuum": -51.4, "the_continuum": 39.9, "zero_point_energy": 21.2, "thermal_enthalpy": -10.2, "minus_T_times_entropy": 81.6}, "the_same_rise_by_the_structures'_B3LYP-D4_kJ_per_mol": 76.2}, "rates": [{"celsius": 25, "barrier_by_ωB97M-V_kJ_per_mol": 81.1, "log10_of_the_rate_per_second_with_1_mol_per_L_of_etchant_with_its_parts_together": {"ωB97M-V": -1.4, "PBE0-D3(BJ)": -1.4, "r²SCAN-D4": -0.4, "LC-ωPBE-D3(BJ)": -3.0, "ωB97M-V in C-PCM": 0.1}}, {"celsius": 80, "barrier_by_ωB97M-V_kJ_per_mol": 95.2, "log10_of_the_rate_per_second_with_1_mol_per_L_of_etchant_with_its_parts_together": {"ωB97M-V": -1.2, "PBE0-D3(BJ)": -1.2, "r²SCAN-D4": -0.4, "LC-ωPBE-D3(BJ)": -2.5, "ωB97M-V in C-PCM": 0.1}}], "net_reaction": {"about": "That bond's reaction with the neutral reagent, between separate molecules in the continuum with no explicit water, each at 1 mol/L but for water, which is pure. Against eight measured equilibria, ωB97M-V's net reactions are 28 kJ/mol (109%) too favourable for the four in which HF replaces a borate's OH, and 6 (47%) off on average for the rest. Against the NBS tables (Wagman et al., J. Phys. Chem. Ref. Data 11, Suppl. 2, 1982), ωB97M-V in SMD hydrates a lone HF 14 kJ/mol (43%) too weakly, and a water 4 kJ/mol (16%) too strongly, which by itself makes the side with HF too high.", "smiles": "C[Si](C)(O)O[Si](O)(O)O + F >> C[Si](C)(O)F + O[Si](O)(O)O", "free_energy_at_25_C_kJ_per_mol": {"ωB97M-V": -39.1, "PBE0-D3(BJ)": -37.1, "r²SCAN-D4": -41.9, "LC-ωPBE-D3(BJ)": -35.7, "CCSD(T)": -37.4, "ωB97M-V in C-PCM": -36.4}, "energy_without_thermal_terms_by_ωB97M-V_kJ_per_mol": -28.6}, "starts_in_the_search": 10929, "series": ["Si–OSi(OH)₃, with OH or CH₃ on the centre, in which what changes is the number of CH₃ groups on the centre", "Si(CH₃)₂(OH)–OSi(OH)₃ with each etchant"], "structures_ang": {"the separate cluster": ["C -1.664 -0.910 -0.909", "Si -0.619 0.606 -0.690", "C -1.565 2.160 -0.373", "O 0.305 0.890 -2.043", "O 0.395 0.354 0.603", "Si 1.507 -0.629 1.241", "O 2.717 0.199 1.962", "O 0.925 -1.511 2.490", "O 2.026 -1.560 -0.007", "H -2.238 -1.118 0.008", "H -1.037 -1.790 -1.127", "H -2.376 -0.781 -1.740", "H -0.884 3.019 -0.255", "H -2.253 2.375 -1.207", "H -2.163 2.066 0.548", "H 0.799 0.147 -2.421", "H 3.251 0.804 1.426", "H 0.165 -2.091 2.334", "H 2.707 -2.229 0.160"], "the reactants' complex": ["C -0.742 2.542 -0.577", "Si 0.717 1.493 -1.034", "C 1.600 2.073 -2.554", "O 1.844 1.446 0.189", "O 0.169 -0.056 -1.267", "Si 0.454 -1.621 -0.902", "O 1.947 -2.071 -1.388", "O -0.566 -2.608 -1.693", "O 0.242 -1.824 0.718", "F 0.993 0.120 2.201", "N -1.505 0.553 2.896", "O 3.852 -0.322 -0.525", "O -3.168 -2.320 -1.014", "O -2.352 -1.871 1.586", "H -1.482 2.550 -1.394", "H -1.238 2.157 0.327", "H -0.432 3.582 -0.385", "H 2.452 1.414 -2.788", "H 0.919 2.076 -3.421", "H 1.984 3.098 -2.418", "H 1.539 1.006 1.039", "H 2.702 -1.499 -1.091", "H -1.537 -2.514 -1.502", "H 0.577 -1.093 1.325", "H -1.888 1.410 2.485", "H -1.993 -0.276 2.499", "H -0.472 0.461 2.661", "H -1.641 0.580 3.912", "H 3.245 0.387 -0.202", "H 4.316 -0.637 0.266", "H -3.559 -1.513 -1.383", "H -3.025 -2.124 -0.057", "H -2.547 -2.616 2.175", "H -1.405 -1.983 1.318"], "saddle 1": ["C 0.219 2.637 -0.875", "Si -1.002 1.318 -0.374", "C -2.836 1.638 -0.478", "O -0.838 0.182 -1.706", "O -0.503 0.165 0.714", "Si 0.242 -0.140 2.121", "O 1.742 -0.752 1.862", "O -0.485 -1.389 2.906", "O 0.252 1.233 2.996", "F -1.124 2.610 1.485", "N -1.236 -2.395 -0.763", "O 3.135 0.610 0.035", "O 1.763 -0.754 -1.890", "O 1.461 -2.825 0.027", "H -0.243 3.635 -0.820", "H 1.083 2.637 -0.193", "H 0.590 2.476 -1.899", "H -3.142 1.725 -1.534", "H -3.378 0.776 -0.053", "H -3.148 2.542 0.059", "H -1.182 0.478 -2.562", "H 2.334 -0.222 1.257", "H -1.378 -1.244 3.253", "H -0.302 1.927 2.479", "H -1.867 -2.362 0.044", "H -1.597 -3.071 -1.444", "H -0.285 -2.683 -0.445", "H -1.168 -1.438 -1.192", "H 2.695 0.174 -0.742", "H 4.072 0.374 -0.035", "H 1.714 -1.573 -1.355", "H 0.842 -0.400 -1.877", "H 1.923 -3.658 0.206", "H 1.651 -2.231 0.790"], "intermediate 1": ["C -2.620 -2.019 -0.687", "Si -1.861 -0.300 -0.598", "C -2.204 0.829 0.863", "O -0.837 0.232 -1.891", "O -0.307 -0.935 0.193", "Si 0.796 -2.000 -0.319", "O 2.245 -1.775 0.403", "O 0.916 -1.876 -1.962", "O 0.466 -3.563 0.090", "F -3.208 0.409 -1.545", "N 0.792 0.502 2.277", "O 1.222 1.877 -1.327", "O 0.982 3.069 1.133", "O 3.350 0.622 -0.140", "H -3.701 -1.998 -0.886", "H -2.444 -2.578 0.246", "H -2.146 -2.595 -1.502", "H -3.222 1.242 0.839", "H -1.499 1.677 0.860", "H -2.068 0.293 1.816", "H -1.354 0.630 -2.608", "H 2.695 -0.906 0.233", "H 0.371 -1.124 -2.283", "H -0.390 -3.919 -0.190", "H 0.332 -0.062 1.513", "H 0.215 0.482 3.123", "H 0.903 1.490 1.947", "H 1.712 0.105 2.490", "H 1.389 2.399 -2.127", "H 0.463 1.273 -1.547", "H 1.808 3.546 1.306", "H 1.064 2.741 0.205", "H 2.613 1.102 -0.592", "H 3.525 1.131 0.666"], "saddle 2": ["C 2.381 -0.965 2.068", "Si 0.913 0.156 1.805", "C 1.092 1.806 0.952", "O -0.594 -0.570 1.773", "O 1.089 -0.618 -0.436", "Si -0.088 -0.870 -1.473", "O 0.512 -1.763 -2.733", "O -0.771 0.458 -2.173", "O -1.280 -1.687 -0.655", "F 0.726 0.713 3.388", "N 3.534 -0.406 -1.156", "O -2.903 1.526 -0.818", "O -2.579 1.308 1.852", "O -3.844 -1.019 -1.254", "H 2.290 -1.905 1.506", "H 3.305 -0.462 1.737", "H 2.496 -1.200 3.137", "H 2.005 1.832 0.339", "H 1.137 2.629 1.683", "H 0.242 1.985 0.277", "H -0.852 -1.069 0.965", "H -0.051 -1.853 -3.517", "H -1.492 0.917 -1.680", "H -2.225 -1.525 -0.912", "H -4.094 -1.170 -2.179", "H 4.037 -1.274 -0.948", "H 3.609 -0.219 -2.161", "H 3.985 0.361 -0.647", "H -3.294 2.381 -1.052", "H 2.454 -0.495 -0.852", "H -3.365 0.938 2.282", "H -1.897 0.592 1.897", "H -3.665 -0.051 -1.189", "H -2.814 1.520 0.173"], "the products' complex": ["C -3.451 -0.213 0.446", "Si -2.180 -1.189 -0.499", "C -2.263 -3.014 -0.148", "O -0.696 -0.592 -0.342", "O 0.944 2.797 2.870", "Si 1.137 1.570 1.803", "O 1.236 0.150 2.616", "O 2.511 1.857 0.956", "O -0.189 1.611 0.852", "F -2.616 -1.039 -2.091", "N 0.875 0.449 -2.271", "O 0.051 3.102 -1.469", "O 3.172 -0.266 -0.639", "O 1.356 -1.784 0.699", "H -3.248 -0.276 1.528", "H -3.424 0.850 0.158", "H -4.469 -0.595 0.267", "H -2.005 -3.211 0.907", "H -1.550 -3.569 -0.779", "H -3.273 -3.416 -0.331", "H 1.707 3.074 3.399", "H 1.320 -0.663 2.057", "H 2.842 1.130 0.372", "H -0.450 0.730 0.389", "H 0.746 0.131 -3.235", "H 0.697 1.470 -2.200", "H 1.836 0.241 -1.950", "H 0.199 -0.038 -1.609", "H -0.057 2.682 -0.583", "H 0.737 3.775 -1.346", "H 4.081 -0.591 -0.709", "H 2.655 -0.977 -0.184", "H 1.260 -2.741 0.806", "H 0.508 -1.445 0.258"]}, "run_times": ["search by a learned potential (OrbMol-v2) plus a model of solvation (34 atoms): 688 s on 32 vCPUs (AMD EPYC).", "convergence of saddles, with the descents to their ends, by B3LYP-D4 in C-PCM water, in PySCF, 2 runs (34 atoms): 1,063 to 1,170 s each on 16 vCPUs (AMD EPYC).", "relaxation of the lowest candidates by B3LYP-D4 in C-PCM water, in PySCF, 3 runs (34 atoms): 519 to 691 s each on 16 vCPUs (AMD EPYC).", "vibrations by B3LYP-D4 in C-PCM water, in PySCF, 5 runs (34 atoms): 991 to 2,613 s each on 32 vCPUs (AMD EPYC, Intel Xeon).", "search by a learned potential (OrbMol-v2) plus a model of solvation, 3 runs (12 to 19 atoms): 17 to 397 s each on 16 vCPUs (AMD EPYC).", "relaxation of the lowest candidates by B3LYP-D4 in C-PCM water, in PySCF (19 atoms): 268 s on 8 vCPUs (AMD EPYC).", "vibrations by B3LYP-D4 in C-PCM water, in PySCF (19 atoms): 309 s on 16 vCPUs (Intel Xeon).", "relaxation of the lowest candidates by B3LYP-D4 in C-PCM water, in PySCF, 4 runs (2 to 15 atoms): 12 to 152 s each on 4 vCPUs (AMD EPYC).", "vibrations by B3LYP-D4 in C-PCM water, in PySCF, 4 runs (2 to 15 atoms): 7 to 250 s each on 4 vCPUs (AMD EPYC).", "search by a learned potential (OrbMol-v2) plus a model of solvation, 2 runs (2 to 9 atoms): 11 to 208 s each on 4 vCPUs (AMD EPYC).", "def2-TZVPD single points in PySCF, in four functionals in SMD water, and in ωB97M-V also in C-PCM and a vacuum, 5 runs (34 atoms): 827 to 1,156 s each on 8 vCPUs (AMD EPYC, Intel Xeon).", "def2-TZVPD single points in PySCF, in four functionals in SMD water, and in ωB97M-V also in C-PCM and a vacuum, 5 runs (2 to 19 atoms): 11 to 673 s each on 4 vCPUs (AMD EPYC, Intel Xeon)."]}